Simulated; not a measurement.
{"step": "CH3C(O)O* → CH2C(O)O* + H*", "face": "Pt(111)", "about": "Part of a network of reactions for the thermal atomic layer deposition of Pt on itself. The slab was cut from the crystal at rev-vdW-DF2's lattice (a = 3.954 Å), and is 6.8 Å thick, with its lowest 50% of atoms held. In rev-vdW-DF2's tests of this slab with Cl, CO and an adatom, a finer k-mesh than the energies' moved an energy of adsorption by up to 0.02 eV (1.5%), a wider cell (where the site was the same) by 0.03 eV (1.7%), and more held layers by 0.04 eV (2.7%), where the percentages are of those energies' mean size.", "method": "Plane-wave PAW DFT in our DFT code. rev-vdW-DF2 made the structures and vibrations, from starts that learned potentials proposed, and r²SCAN+rVV10, optB88-vdW and RPBE are single points on those structures. optB88-vdW is close kin to rev-vdW-DF2, so their agreement shows little, and RPBE has no dispersion, so it binds large fragments too weakly. A star marks what is adsorbed. Each fragment is alone in its cell on a clean face, where a film that grows is crowded and rough. Energies are electronic, with no zero-point energy unless they say so. The slab is Pt76, with its lowest 38 atoms held, in a cell of 1.29 nm² by 25 Å, with a dipole correction. Its k-mesh is 2×2 shifted for structures and 3×3 shifted for energies, which are extrapolated from a Gaussian smearing of 0.2 eV. Each energy had a search for lower electronic states. rev-vdW-DF2's also tested for a magnet, and the other methods have spin only where it found one. Wavenumbers are with the slab held still, so by the reduced mass the stretch of a bond to one of its atoms is too low, by up to about half where that atom is much the lighter. Reactants and products are each at their lowest found, and apart, from runs that aren't among those timed here. Atoms count as bonded within 1.22 times the sum of their covalent radii plus 0.1 Å, and hollows of different stacking aren't told apart.", "search": "The learned potential PET-MAD began 18 scans and 40 guesses with the bonds half made, and refined the lowest, which it also tried at 24 other places. Another learned potential climbed from 32 copies of the lowest tops. DFT tried 2 of the lowest paths, and a lower one may exist. Moves between sites and conformers are taken to be faster than the step. One calculator jumped between all these structures, which is the likely cause of any warning on its trajectory's energy.", "known_errors": ["Against 15 barriers of small molecules on Ru, Rh, Ir and NiAl, derived from measurements (three are those of functionals that match molecular beams, one of them RPBE), the mean absolute error was 0.41 eV (46% of the mean size) in rev-vdW-DF2, 0.50 (55%) in r²SCAN+rVV10, 0.35 (39%) in optB88-vdW and 0.16 (18%) in RPBE. On average rev-vdW-DF2 put the 7 from the gas 0.56 eV (77%) too low, the 5 splittings on the surface 0.29 eV (31%) too low and the 3 recombinations 0.28 eV (22%) too high. In rev-vdW-DF2, 29 differences between them of over 0.2 eV (0.87 on average) were 58% off, and 86% had the right sign. So rev-vdW-DF2 missed our pass mark (0.2 eV and 25%, with differences under 50% off and 85% right in sign). RPBE met it. Trends between faces are barely tested. No measured case had a halogen, a precursor or a large ligand, or was on Mo or a silicide.", "A random 162 steps were searched again on PET-MAD alone, about three times as hard and from another seed. In rev-vdW-DF2 its top was over 0.1 eV lower (about 14% of a typical barrier) in 24, and that much higher in 11. Only 10 of the lower ones were converged saddles that lead to the products, and those were at most 0.5 eV lower.", "As a test of the program alone, VASP made r²SCAN+rVV10 single points on the same structures for 1099 steps of smaller fragments without spin. Its barriers differed from our DFT code's by a mean 0.004 eV (0.6% of their mean size), and by at most 0.03."], "outcome": "The top is a saddle that was converged on DFT's forces, with a negative curvature along its mode. DFT relaxations from its two sides gave the structures before and after it. Those could stop at 0.05 eV/Å, so either may be a shelf and no true minimum.", "top_above_the_reactants_eV": {"rev-vdW-DF2": 1.46, "r²SCAN+rVV10": 1.34, "optB88-vdW": 1.57, "RPBE": 1.87, "range": "0.53 eV, 34% of their mean size (0.23 eV without RPBE)"}, "reaction_energy_eV": {"rev-vdW-DF2": 0.61, "r²SCAN+rVV10": 0.4, "optB88-vdW": 0.72, "RPBE": 1.05, "range": "0.65 eV, 94% of their mean size (0.32 eV without RPBE)", "signs": "agree"}, "rates": {"about": "By transition-state theory, at kT/h over the highest in free energy of the top and the two sides, with no tunnelling, diffusion or count of equivalent paths. Where two fragments meet, a constant is per site, and is to be multiplied by both coverages. The adsorbate's atoms vibrate harmonically on a rigid slab, with imaginary modes and those under 50 cm⁻¹ raised to that, which understates the entropy of what is loosely bound.", "°C": [200, 300, 400], "forward": {"rev-vdW-DF2_zero_point_change_to_the_top_eV": -0.17, "rev-vdW-DF2_prefactor_over_the_top_at_300_°C_per_s": "6.5e+11", "log10_rate_constant_per_s": {"rev-vdW-DF2": [-1.9, 0.5, 2.2], "r²SCAN+rVV10": [-0.7, 1.5, 3.1], "optB88-vdW": [-3.1, -0.5, 1.4], "RPBE": [-6.3, -3.1, -0.8], "range": [5.6, 4.6, 3.9], "range_without_RPBE": [2.4, 2.0, 1.7]}}, "backward": {"rev-vdW-DF2_zero_point_change_to_the_top_eV": 0.0, "rev-vdW-DF2_prefactor_over_the_top_at_300_°C_per_s": "1.2e+13", "log10_rate_constant_per_s": {"rev-vdW-DF2": [4.0, 5.6, 6.8], "r²SCAN+rVV10": [3.0, 4.8, 6.1], "optB88-vdW": [4.0, 5.6, 6.8], "RPBE": [4.3, 5.9, 7.0], "range": [1.3, 1.1, 0.9], "range_without_RPBE": [1.0, 0.8, 0.7]}}}, "in_rev-vdW-DF2": {"apart": {"CH3C(O)O*": "O to 1 Pt (×2)", "CH2C(O)O*": "C to 1 Pt; O to 1 Pt (×2)", "H*": "H to 3 Pt"}, "along_the_path": {"before": {"eV_against_the_top_on_the_structures_mesh": -1.46, "parting_C1–H2_Å": 1.1, "bonded": "O to 1 Pt (×2)"}, "top": {"eV_against_the_top_on_the_structures_mesh": 0.0, "parting_C1–H2_Å": 1.5, "bonded": "C to 1 Pt; H to 1 Pt; O to 1 Pt (×2)"}, "after": {"eV_against_the_top_on_the_structures_mesh": -0.65, "parting_C1–H2_Å": 2.54, "bonded": "C to 1 Pt; H to 3 Pt; O to 1 Pt (×2)"}}, "at_the_top": {"bonds_to_the_slab_Å": {"C1–Pt(s)": [2.31], "H2–Pt(s)": [1.66], "O6–Pt(s)": [2.11], "O7–Pt(s)": [2.12]}, "own_bonds_Å": {"C1–H3": 1.1, "C1–H4": 1.09, "C1–C5": 1.49, "C5–O6": 1.29, "C5–O7": 1.29}, "bader_charge_e": -0.43, "bader_charges_e": {"C1": -0.09, "H2": 0.09, "H3": 0.09, "H4": 0.09, "C5": 1.48, "O6": -1.04, "O7": -1.04}, "work_function_eV": {"clean": 5.95, "with_it": 5.64}, "d_band_centre_of_the_bonded_atoms_when_clean_eV": -2.18, "largest_move_of_a_slab_atom_Å": 0.14, "wavenumbers_cm-1": "895i 101 112 135 291 303 323 367 439 586 676 853 906 1043 1071 1232 1319 1394 1751 2993 3100", "structure_Å": "C1 0.00 0.00 2.43; H2 -0.13 1.12 1.44; H3 0.50 0.78 3.02; H4 -1.01 -0.23 2.76; C5 0.87 -1.17 2.18; O6 0.33 -2.34 2.08; O7 2.15 -0.97 2.08; Pt(s) -0.13 0.11 0.12; Pt(s) 0.24 -2.81 0.02; Pt(s) 2.62 -1.05 0.02"}}, "run_times": ["a search for a fragment's poses with the learned potential PET-MAD (83 atoms): 870 s on 16 vCPUs (Intel Xeon).", "a search for a step's saddles with the learned potential PET-MAD (83 atoms): 1,718 s on 16 vCPUs (AMD EPYC).", "rev-vdW-DF2 search for a saddle and its ends in our DFT code, with the learned potential PET-MAD choosing the steps (83 atoms): 856 s on 16 vCPUs (AMD EPYC).", "rev-vdW-DF2 relaxation of a slab in our DFT code (76 atoms): 85 s on 16 vCPUs (Intel Xeon).", "rev-vdW-DF2 single point on a slab in our DFT code, with a search for lower electronic states, 3 runs (76 to 83 atoms): 26 to 524 s each on 16 vCPUs (AMD EPYC).", "r²SCAN+rVV10 single point on a slab in our DFT code, with a search for lower electronic states, 2 runs (76 to 83 atoms): 201 to 296 s each on 16 vCPUs (AMD EPYC).", "optB88-vdW single point on a slab in our DFT code, with a search for lower electronic states, 2 runs (76 to 83 atoms): 106 to 230 s each on 16 vCPUs (AMD EPYC, Intel Xeon).", "RPBE single point on a slab in our DFT code, with a search for lower electronic states, 2 runs (76 to 83 atoms): 88 to 178 s each on 16 vCPUs (Intel Xeon).", "searches for saddles and their ends with a learned potential, and not DFT (83 atoms): 20 s on one shared H100.", "rev-vdW-DF2 force constants of an adsorbate by finite differences in our DFT code, 2 runs (83 atoms): 471 to 566 s each on 16 vCPUs (AMD EPYC)."]}